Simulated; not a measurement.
{"formula": "CsNbBr3Cl3", "space_group": "R3m", "property": "relaxed structure and formation energy", "method": {"name": "r²SCAN+rVV10", "program": "dft"}, "notes": ["A learned potential took the relaxation's first steps, and DFT finished it. No distortion of lower symmetry was looked for, except any that an order of spins or orbitals brings, so the crystal may be unstable against one.", "The hull is built from a list of measured and predicted phases of these elements, in the same method. Most of those were relaxed by a learned potential and then loosely by DFT, which in a few left the potential's cell as it was.", "In our tests the cohesive energies of 22 transition metals missed by 0.4 eV per atom on average, and a compound carries its elements' errors in proportion.", "The formation energy is relative to bcc Cs, bcc Nb, solid Br₂ and Cl₂ molecules.", "Our list of phases has no other structure of this formula, so none was compared.", "The gap of a halide in r²SCAN+rVV10 is typically 25 to 35% too narrow, by our tests."], "values": {"formation_energy_eV_per_atom": -1.556, "energy_above_hull_meV_per_atom": 37, "cohesive_energy_eV_per_atom": 3.55, "band_gap_eV": 1.77, "gap_is_direct": false, "least_direct_gap_eV": 1.82, "density_g_per_cm3": 3.4, "volume_Å3_per_atom": 34.92, "magnetic_order": "none", "dimensions_of_bonding": 3, "is_polar": true, "nearest_neighbours_Å": {"Nb–Cl": 2.37, "Nb–Br": 2.53, "Cs–Cl": 3.65}, "neighbours": {"Cs": "6 Cl at 3.65 Å and 6 Br (3 at 3.69 and 3 at 3.70 Å) [CsCl₆Br₆ cuboctahedron]", "Nb": "3 Cl at 2.37 Å and 3 Br at 2.53 Å [NbCl₃Br₃ octahedron]", "Br": "1 Nb at 2.53 Å and 2 Cs at 3.69 and 3.70 Å", "Cl": "1 Nb at 2.37 Å and 2 Cs at 3.65 Å"}, "lowest_mixture_of_other_formulas": [{"formula": "CsNbBr6", "space_group": "C2/c", "share_of_atoms": 0.5, "formation_energy_eV_per_atom": -1.329, "structure_is_from": "Alexandria"}, {"formula": "CsNbCl6", "space_group": "C2/c", "share_of_atoms": 0.5, "formation_energy_eV_per_atom": -1.857, "structure_is_from": "the Materials Project"}], "energy_above_that_mixture_meV_per_atom": 37}, "structure": {"cell": {"a": 7.293, "c": 18.195}, "sites": [["Cs", "3a", 0, 0, 0], ["Nb", "3a", 0, 0, 0.2491], ["Br", "9b", 0.1706, 0.8294, 0.8348], ["Cl", "9b", 0.1534, 0.8466, 0.3239]], "relaxed_in": "r²SCAN+rVV10", "before_relaxation": {"source": "a calculated one, made by putting other elements into a structure from the Materials Project or the Crystallography Open Database and relaxing it with the learned potential PET-OMat", "space_group": "R3m", "cell": {"a": 7.707, "c": 19.097}, "sites": [["Cs", "3a", 0, 0, 0], ["Nb", "3a", 0, 0, 0.2492], ["Br", "9b", 0.1772, 0.8228, 0.8385], ["Cl", "9b", 0.1459, 0.8541, 0.3213]]}}, "notes_on_the_results": {"notes": ["No moments survive from a start with parallel spins.", "The band gap is indirect, from Γ to the zone-boundary point k = (0, 0.5, 1). The least direct gap lies at Γ. Here k is in the reciprocal axes of the conventional cell."], "on_the_method": {"known_error": "On compounds with a large volume per atom in our tests, it missed measured formation enthalpies by 0.06 eV per atom and volumes by 1.7% on average. Its competing phases and elements may have used any of our builds. Put on one zero, their energies agreed within 0.13 meV per atom in nine of ten, but about one magnetic run in fifty ended in another state."}}, "run_times": {"relaxation_and_ground_state": ["r²SCAN+rVV10 single point, 2 runs (8 atoms): 12 s (5×5×5 k-mesh) and 14 s (3×3×3 k-mesh, spin-polarised) on 4 vCPUs (Intel Xeon).", "r²SCAN+rVV10 relaxation (8 atoms, 3×3×3 k-mesh, 8 steps): 16 s on 4 vCPUs (AMD EPYC).", "r²SCAN+rVV10 single point with band energies, 2 runs (8 atoms, 50 k-points): 9 s (bands at 8 k-points) and 13 s (bands at 33 k-points) on 4 vCPUs (AMD EPYC).", "Together these used 4.3 vCPU-minutes."]}}